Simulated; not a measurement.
{"formula": "Ag2MnO2(PO4)", "space_group": "C2/m", "property": "orbital make-up of the electronic states", "method": {"name": "r²SCAN+U (U = 1.7 eV on Mn), with Löwdin's projections of the states", "program": "our DFT code", "known_error": "In our tests on eleven compounds of Cr to Ni, VASP's U, which acts on other orbitals than our DFT code's, gave the d states 1 to 9 points more of the valence edge, in one made the lowest empty state another band's, and moved the d states' centre up by up to 0.4 eV and the anion's p down by up to 0.6 in the five where those were compared, while another choice of orbitals often changes a share by 10 to 60% of itself."}, "notes": ["Our DFT code projects the states on free atoms' orbitals, made orthogonal by Löwdin's method, and our own script averages over energy, so counts and shares are approximate.", "A shell's centre is the mean energy of the middle 80% of its filled states, over all its element's atoms, and its marks are the means around their 10% and 90% points. Its count includes its share of the bonds, so a formally empty shell has one too.", "What a shell has below the lowest energy that is counted, as in the 2s bands of N, O and F, is left out, so its count can be short.", "Energies are from the Fermi level, and states are counted down to −12 eV. A shell may have gaps between its marks, so its centre is a mean and needn't be a level. Weight in a distant band can pull a mark far out, and the centre too.", "The U lowers the filled states of the shell that it acts on and raises the empty ones, so these figures depend on its size.", "Densities of states are of both spins, and are converged to about 5%, except beside narrow peaks and in dips. Those at the Fermi level are averaged over about 0.1 eV, so beside a steep edge they take in its tail.", "The rest of the states lies in shells that aren't named, such as most elements' outer s, or in no orbital, as between the atoms. Most metals' empty p shells aren't projected on, so their neighbours' counts and shares take in part of that weight.", "The remaining notes are on the crystal's structure and ground state.", "r²SCAN+U can choose the wrong magnetic order, or give one to a crystal that really has none."], "caution": "The crystal's structure or ground state is in some doubt; see the notes after the results.", "values": {"filled_shells": {"Ag 4d": {"electrons_per_atom": 9.7, "centre_eV": -2.48, "lower_mark_eV": -4.5, "upper_mark_eV": -1.0}, "Mn 3d": {"electrons_per_atom": 4.8, "centre_eV": -4.48, "lower_mark_eV": -6.8, "upper_mark_eV": -1.7}, "P 3p": {"electrons_per_atom": 1.0, "centre_eV": -6.47, "lower_mark_eV": -7.7, "upper_mark_eV": -3.2}, "O 2p": {"electrons_per_atom": 5.0, "centre_eV": -3.92, "lower_mark_eV": -7.3, "upper_mark_eV": -1.1}}, "states_at_the_fermi_level_per_eV_per_atom": 0.19, "mean_states_per_eV_per_atom_in_ranges_from_the_fermi_level": {"−1.5 to 0 eV": 0.59, "−0.3 to 0 eV": 0.25, "0 to 0.3 eV": 0.25, "0 to 1.5 eV": 0.12}, "shares_at_the_fermi_level_percent": {"O 2p": 51, "Ag 4d": 41, "Mn 3d": 5, "the rest": 3}, "states_at_the_fermi_level_per_eV_per_atom_of_its_element": {"Ag 4d": 0.39, "Mn 3d": 0.091, "P 3p": 0.008, "O 2p": 0.16}}, "structure": {"cell": {"a": 12.725, "b": 6.348, "c": 5.935, "beta": 88.51}, "sites": [["Ag", "8j", 0.1362, 0.237, 0.0927], ["Mn", "4i", 0.1061, 0, 0.5624], ["P", "4i", 0.3517, 0, 0.3625], ["O", "4i", 0.0219, 0, 0.2969], ["O", "4i", 0.1784, 0, 0.8215], ["O", "4i", 0.2308, 0, 0.338], ["O", "4i", 0.4039, 0, 0.126], ["O", "8j", 0.1137, 0.3041, 0.507]], "relaxed_in": "r²SCAN+U (U = 1.7 eV on Mn)", "starting_structure": "a calculated one from the Open Quantum Materials Database"}, "ground_state": {"method": "r²SCAN+U", "program": "our DFT code", "energy_above_hull_meV_per_atom": 90, "magnetic_order": "ferromagnetic", "kind_of_order_is_decided_in_this_method": false}, "notes_on_the_results": {"notes": ["Within 1.5 eV of the Fermi level the density of states, per eV and atom and averaged over about 0.1 eV, is highest (0.92) at the lower end of that range. Within 1.5 eV of the Fermi level it is lowest (0.006) at +0.55 eV.", "The remaining notes are on the crystal's structure and ground state.", "Started from a learned potential's guess instead, DFT relaxes the crystal into another form, with space group C2/m and 12.13 Å³ per atom, which is 6 meV per atom lower, and which the energy above the hull doesn't count.", "The electrons with a U may settle in several states, and this is the lowest that a search found in this cell.", "The crystal comes out as a metal with its U, which suits insulators: a U favours moments, and an order of charges or orbitals that would open a gap can be missed."]}, "run_times": {"this_property": ["Our DFT code, r²SCAN+U single point with density of states (20 atoms, 6×6×6 k-mesh, 1,584-point k-mesh for the density of states, spin-polarised): 3.7 min on 16 vCPUs (AMD EPYC)."]}}